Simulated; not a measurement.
{"fragment": "Al(N(CH3)2)2F", "formula": "AlC4H12N2F", "face": "Al₃Ta(110)", "about": "Part of a network of reactions for the thermal atomic layer deposition of Al3Ta on itself. The slab was cut from the crystal at rev-vdW-DF2's lattice (a = 3.846, c = 8.550 Å), and is 8.1 Å thick, with its lowest 57% of atoms held and Al outermost. In rev-vdW-DF2 it had the lowest surface energy of 23 endings of 9 low-index faces that aren't polar, each in its smallest cell, at chemical potentials midway between those of the film's equilibria with its two neighbouring solids. In rev-vdW-DF2's tests of this slab with Cl, CO and an adatom, a finer k-mesh than the energies' moved an energy of adsorption by up to 0.01 eV (0.7%), a wider cell (where the site was the same) by 0.01 eV (0.6%), and more held layers by 0.04 eV (2.3%), where the percentages are of those energies' mean size.", "method": "Plane-wave PAW DFT. rev-vdW-DF2 made the structures and vibrations, from starts that learned potentials proposed, and r²SCAN+rVV10, optB88-vdW and RPBE are single points on those structures. optB88-vdW is close kin to rev-vdW-DF2, so their agreement shows little, and RPBE has no dispersion, so it binds large fragments too weakly. A star marks what is adsorbed. Each fragment is alone in its cell on a clean face, where a film that grows is crowded and rough. Energies are electronic, with no zero-point energy unless they say so. The slab is Al66Ta18, with its lowest 48 atoms held, in a cell of 1.40 nm² by 25 Å, with a dipole correction. Its k-mesh is 2×2 shifted for structures and 3×3 for energies, which are extrapolated from a Gaussian smearing of 0.2 eV. Each energy had a search for lower electronic states. rev-vdW-DF2's also tested for a magnet, and the other methods have spin only where it found one. Free molecules and solids were relaxed in rev-vdW-DF2 too, in cells and meshes of their own, and each method has one cutoff for them and the slab. Atoms count as bonded within 1.22 times the sum of their covalent radii plus 0.1 Å, and hollows of different stacking aren't told apart. Wavenumbers are with the slab held still, so by the reduced mass the stretch of a bond to one of its atoms is too low, by up to about half where that atom is much the lighter.", "search": "The learned potential PET-MAD relaxed 112 starts, which were made by docking it at random sites. It then tried 96 changes to the lowest. Another learned potential relaxed 144 more starts. DFT relaxed 2 of the proposed structures.", "known_errors": ["Against 9 binding energies of H, O and small molecules on Ru, Rh and Ir, derived from measurements, the mean absolute error was 0.33 eV (29% of the mean size) in rev-vdW-DF2, 0.49 (43%) in r²SCAN+rVV10, 0.33 (29%) in optB88-vdW and 0.29 (25%) in RPBE. In rev-vdW-DF2, all of them were too strong. RPBE's error is mostly that of NH₃ and two alkanes, which it binds too weakly or not at all. In rev-vdW-DF2, 7 differences between them of over 0.2 eV (0.61 on average) were 25% off, and 100% had the right sign. So rev-vdW-DF2 missed our pass mark (0.2 eV and 25%, with differences under 50% off and 85% right in sign). Trends between faces are barely tested. No measured case had a halogen, a precursor or a large ligand, or was on Mo or a compound.", "In all 26 whole reactions that were checked against tabulated enthalpies (of metal halides, carbonyls and RuO₄), all four methods put the way from the gaseous precursor to the film too far uphill, by a mean 1.6 to 1.9 eV a molecule (47% to 57% of the mean size). Their spread doesn't show this error, and how it's shared among the steps is unknown.", "A random 75 early fragments were searched again, about three times as hard and from another seed. In rev-vdW-DF2 that found a state over 0.1 eV lower (3% of a mean formation energy) in 6 of them, by at most 0.8 eV. The larger ones among them had had about 50 to 65 starts on PET-MAD, where later ones have 112."], "adsorption_energy_eV": {"reaction": "Al(N(CH3)2)2F(g) → Al(N(CH3)2)2F*", "rev-vdW-DF2": -3.1, "r²SCAN+rVV10": -3.37, "optB88-vdW": -3.11, "RPBE": -1.66, "range": "1.71 eV, 61% of their mean size (0.27 eV without RPBE)", "signs": "agree"}, "formation_energy_eV": {"reaction": "Al(solid) + 4 CH4(g) + 2 NH3(g) + HF(g) → Al(N(CH3)2)2F* + 5.5 H2(g)", "rev-vdW-DF2": -1.13, "r²SCAN+rVV10": -0.93, "optB88-vdW": -1.49, "RPBE": 1.32, "range": "2.81 eV, 231% of their mean size (0.56 eV without RPBE)", "signs": "differ, but only by RPBE's"}, "desorption": {"about": "Whole, by detailed balance with an ideal gas, assuming that every collision sticks with no barrier, on 15 sites a nm². It may react sooner. The adsorbate's atoms vibrate harmonically on a rigid slab, with imaginary modes and those under 50 cm⁻¹ raised to that, which understates the entropy of what is loosely bound.", "°C": [200, 300, 400], "rev-vdW-DF2_zero_point_change_on_adsorbing_eV": 0.04, "free_energy_of_adsorption_at_10_Pa_eV": {"rev-vdW-DF2": [-1.52, -1.2, -0.88], "r²SCAN+rVV10": [-1.79, -1.47, -1.15], "optB88-vdW": [-1.53, -1.21, -0.89], "RPBE": [-0.07, 0.25, 0.56]}, "log10_rate_constant_per_s": {"rev-vdW-DF2": [-12.3, -6.7, -2.8], "r²SCAN+rVV10": [-15.2, -9.1, -4.8], "optB88-vdW": [-12.5, -6.8, -2.9], "RPBE": [3.0, 6.0, 8.0], "range": [18.2, 15.1, 12.8], "range_without_RPBE": [2.9, 2.4, 2.0]}}, "in_rev-vdW-DF2": {"bonded": "Al to 3 Al and 1 Ta; N to 1 Al (×2); F to 1 Al", "bonds_to_the_slab_Å": {"Al1–Ta(s)": [2.69], "Al1–Al(s)": [2.71, 2.78, 2.84], "N6–Al(s)": [2.11], "N15–Al(s)": [2.12], "F20–Al(s)": [1.93]}, "own_bonds_Å": {"Al1–N6": 1.97, "C2–N6": 1.48, "N6–C7": 1.48, "Al1–N15": 1.96, "C11–N15": 1.48, "N15–C16": 1.48, "Al1–F20": 1.85}, "bader_charge_e": "not given, as its basins were doubtful", "work_function_eV": {"clean": 4.01, "with_it": 3.28}, "d_band_centre_of_the_bonded_atoms_when_clean_eV": 0.47, "largest_move_of_a_slab_atom_Å": 0.2, "wavenumbers_cm-1": "78 87 102 119 142 158 179 185 196 214 247 251 252 267 276 292 309 352 362 404 432 480 496 537 883 892 1021 1023 1076 1077 1092 1097 1135 1137 1204 1206 1385 1386 1410 1412 1414 1416 1435 1438 1439 1441 1454 1457 2873 2878 2896 2898 2924 2939 2946 2948 2951 2958 3005 3030", "poses_and_their_eV_above_it_on_the_structures_mesh": [["Al to 3 Al and 1 Ta; N to 1 Al (×2); F to 1 Al", 0.0], ["Al to 3 Al and 1 Ta; N to 1 Al (×2)", 0.03]], "structure_Å": "Al1 0.00 0.00 1.40; C2 1.12 -2.20 3.10; H3 0.27 -2.80 2.76; H4 2.00 -2.87 3.21; H5 0.88 -1.78 4.10; N6 1.43 -1.13 2.13; C7 2.63 -0.40 2.61; H8 2.89 0.41 1.91; H9 3.50 -1.08 2.70; H10 2.44 0.04 3.60; C11 0.00 2.49 2.96; H12 0.20 2.07 3.97; H13 0.98 2.65 2.46; H14 -0.47 3.48 3.09; N15 -0.85 1.59 2.17; C16 -2.11 1.36 2.91; H17 -1.92 0.89 3.89; H18 -2.64 2.31 3.08; H19 -2.78 0.69 2.34; F20 -1.25 -1.29 1.82; Ta(s) 0.23 0.18 -1.28; Al(s) 1.64 -1.88 0.17; Al(s) -1.15 2.30 0.19; Al(s) -1.24 -1.97 0.01"}, "run_times": ["a search for a fragment's poses with the learned potential PET-MAD (104 atoms): 947 s on 16 vCPUs (Intel Xeon).", "relaxations with a learned potential, and not DFT (104 atoms): 27 s on one shared H100.", "rev-vdW-DF2 relaxation of a slab, 3 runs (84 to 104 atoms): 35 to 231 s each on 16 vCPUs (AMD EPYC, Intel Xeon).", "rev-vdW-DF2 single point on a slab, with a search for lower electronic states, 4 runs (84 to 104 atoms): 18 to 437 s each on 16 vCPUs (AMD EPYC, Intel Xeon).", "r²SCAN+rVV10 single point on a slab, with a search for lower electronic states, 2 runs (84 to 104 atoms): 126 to 158 s each on 16 vCPUs (AMD EPYC).", "optB88-vdW single point on a slab, with a search for lower electronic states, 2 runs (84 to 104 atoms): 29 to 63 s each on 16 vCPUs (AMD EPYC).", "RPBE single point on a slab, with a search for lower electronic states, 2 runs (84 to 104 atoms): 28 to 60 s each on 16 vCPUs (AMD EPYC, Intel Xeon).", "rev-vdW-DF2 force constants of an adsorbate by finite differences in the DFT code, 4 runs (104 atoms): 489 to 932 s each on 16 vCPUs (AMD EPYC, Intel Xeon)."]}